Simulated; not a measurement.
{"formula": "Ca2RhPtN", "space_group": "P4/mmm", "property": "electric field gradients and quadrupole couplings", "method": {"name": "r²SCAN", "program": "dft", "known_error": "In our tests on 74 crystals, 83 quadrupole couplings of various elements lay typically 10% from the measured ones, and within 25% four times in five, though small ones can be far off."}, "notes": ["The gradients are for atoms at rest. Vzz is the tensor's principal value of largest size. A coupling is the size of eQVzz/h, for the isotope's tabulated quadrupole moment Q (Stone, IAEA, INDC(NDS)-0833, 2021).", "Spin–orbit coupling is left out, which can move the gradients at and beside Pt. In our tests it moved some heavy elements' by next to nothing, and Bi's in Bi₂Se₃ by over half."], "caution": "Some of these results are doubtful; see the notes after them.", "structure": {"cell": {"a": 4.958, "c": 3.722}, "sites": [["Ca", "2e", 0, 0.5, 0.5], ["Rh", "1a", 0, 0, 0], ["Pt", "1c", 0.5, 0.5, 0], ["N", "1b", 0, 0, 0.5]], "relaxed_in": "r²SCAN", "starting_structure": "a calculated one from the Alexandria database"}, "values": {"sites": {"Ca": {"Vzz_1e21_V_per_m2": -3.18, "asymmetry": 0.5, "isotope": "43Ca", "quadrupole_coupling_size_MHz": 3.14, "highest_NQR_line_MHz": 0.655}, "Rh": {"Vzz_1e21_V_per_m2": -14.3, "asymmetry": 0.0}, "Pt": {"Vzz_1e21_V_per_m2": null}, "N": {"Vzz_1e21_V_per_m2": -3.81, "asymmetry": 0.0, "Vzz_axis": "along c (towards a neighbouring Rh)", "isotope": "14N", "quadrupole_coupling_size_MHz": 1.88, "highest_NQR_line_MHz": 1.41}}}, "ground_state": {"method": "r²SCAN", "program": "dft", "energy_above_hull_meV_per_atom": 86, "magnetic_order": "none"}, "notes_on_the_results": {"notes": ["In 10²¹ V/m², Vzz comes out as +9.66 (asymmetry 0.00) at Pt. That isn't given as a value, since it's what is left of large parts that cancel, on which our codes have disagreed.", "By Löwdin's projections, N's p orbital along the axis of Vzz holds 1.45 electrons, and the two across it 1.35 each on average. These counts move charge from anions to cations, so they compare only between sites with like neighbours, and to about 0.03 electron. In our tests an imbalance of under 0.2 electron followed the gradient poorly.", "At Ca and Rh, a coarser mesh of k-points may change the gradient by up to a quarter, or by 0.04 × 10²¹ V/m² where it is small."]}, "run_times": {"this_property": ["r²SCAN single point with electric field gradients, 2 runs (5 atoms): 27 s (1,944 k-points) and 43 s (4,312 k-points) on 4 vCPUs (Intel Xeon).", "r²SCAN single point (5 atoms, 882 k-points): 14 s on 4 vCPUs (Intel Xeon).", "Together these used 5.6 vCPU-minutes."]}}